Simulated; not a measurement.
{"step": "Co(iPr-amd)2* → Co(iPr-amd)* + iPr-amd*", "abbreviations": {"iPr-amd": "N,N'-diisopropylacetamidinate, C8H17N2"}, "face": "Co(0001)", "about": "Part of a network of reactions for the thermal atomic layer deposition of Co on itself. The slab was cut from the crystal at rev-vdW-DF2's lattice (a = 2.478, c = 4.003 Å), and is 6.0 Å thick, with its lowest 50% of atoms held. It's a magnet in rev-vdW-DF2, with up to 1.7 μB on an atom, and the learned potentials that proposed its structures take no spin. In rev-vdW-DF2's tests of this slab with Cl, CO and an adatom, a finer k-mesh than the energies' moved an energy of adsorption by up to 0.02 eV (1.2%), a wider cell (where the site was the same) by 0.01 eV (0.7%), and more held layers by 0.02 eV (0.9%), where the percentages are of those energies' mean size. r²SCAN+rVV10 makes the clean slab a stronger magnet than rev-vdW-DF2 does (1.80 μB an atom against 1.67), and can stand apart on it: counted from CH₄ and H₂, it puts a C atom 0.67 eV higher, against at most 0.13 on the pure metals without spin.", "method": "Plane-wave PAW DFT in our DFT code. rev-vdW-DF2 made the structures and vibrations, from starts that learned potentials proposed, and r²SCAN+rVV10, optB88-vdW and RPBE are single points on those structures. optB88-vdW is close kin to rev-vdW-DF2, so their agreement shows little, and RPBE has no dispersion, so it binds large fragments too weakly. A star marks what is adsorbed. Each fragment is alone in its cell on a clean face, where a film that grows is crowded and rough. Energies are electronic, with no zero-point energy unless they say so. The slab is Co100, with its lowest 50 atoms held, in a cell of 1.33 nm² by 25 Å, with a dipole correction. Its k-mesh is 2×2 shifted for structures and 2×2 shifted for energies, which are extrapolated from a Gaussian smearing of 0.2 eV. Each energy had a search for lower electronic states. rev-vdW-DF2's also tested for a magnet, and the other methods have spin only where it found one. Wavenumbers are with the slab held still, so by the reduced mass the stretch of a bond to one of its atoms is too low, by up to about half where that atom is much the lighter. Reactants and products are each at their lowest found, and apart, from runs that aren't among those timed here. For a metal complex that any cycle doses, a whole silane, H2, O2, O3 and N2O, that is only among the forms in which it lands from the gas. Free molecules and solids were relaxed in rev-vdW-DF2 too, in cells and meshes of their own, and each method has one cutoff for them and the slab. Atoms count as bonded within 1.22 times the sum of their covalent radii plus 0.1 Å, and hollows of different stacking aren't told apart.", "search": "The learned potential PET-MAD began 32 scans, and refined the lowest, which it also tried at 24 other places. Another learned potential climbed from 32 copies of the lowest tops. DFT tried 3 of the lowest paths, and a lower one may exist. Moves between sites and conformers are taken to be faster than the step. One calculator jumped between all these structures, which is the likely cause of any warning on its trajectory's energy.", "known_errors": ["Against 15 barriers of small molecules on Ru, Rh, Ir and NiAl, derived from measurements (three are those of functionals that match molecular beams, one of them RPBE), the mean absolute error was 0.41 eV (46% of the mean size) in rev-vdW-DF2, 0.50 (55%) in r²SCAN+rVV10, 0.35 (39%) in optB88-vdW and 0.16 (18%) in RPBE. On average rev-vdW-DF2 put the 7 from the gas 0.56 eV (77%) too low, the 5 splittings on the surface 0.29 eV (31%) too low and the 3 recombinations 0.28 eV (22%) too high. In rev-vdW-DF2, 29 differences between them of over 0.2 eV (0.87 on average) were 58% off, and 86% had the right sign. So rev-vdW-DF2 missed our pass mark (0.2 eV and 25%, with differences under 50% off and 85% right in sign). RPBE met it. Trends between faces are barely tested. No measured case had a halogen, a precursor or a large ligand, or was on Mo or a silicide.", "In all 26 whole reactions that were checked against tabulated enthalpies (of metal halides, carbonyls and RuO₄), all four methods put the way from the gaseous precursor to the film too far uphill, by a mean 1.6 to 1.9 eV a molecule (47% to 57% of the mean size). Their spread doesn't show this error, and how it's shared among the steps is unknown.", "A random 162 steps were searched again on PET-MAD alone, about three times as hard and from another seed. In rev-vdW-DF2 its top was over 0.1 eV lower (about 14% of a typical barrier) in 24, and that much higher in 11. Only 10 of the lower ones were converged saddles that lead to the products, and those were at most 0.5 eV lower.", "As a test of the program alone, VASP made r²SCAN+rVV10 single points on the same structures for 1099 steps of smaller fragments without spin. Its barriers differed from our DFT code's by a mean 0.004 eV (0.6% of their mean size), and by at most 0.03."], "outcome": "The top is a saddle that was converged on DFT's forces, with a negative curvature along its mode. DFT relaxations from its two sides gave the structures before and after it. Those could stop at 0.05 eV/Å, so either may be a shelf and no true minimum. It's the highest point of a path of several stages, not all of which DFT followed.", "top_above_the_reactants_eV": {"rev-vdW-DF2": 0.71, "r²SCAN+rVV10": 0.5, "optB88-vdW": 0.79, "RPBE": 1.03, "range": "0.53 eV, 70% of their mean size (0.29 eV without RPBE)"}, "top_above_the_free_molecule_eV": {"rev-vdW-DF2": -2.31, "r²SCAN+rVV10": -2.61, "optB88-vdW": -2.44, "RPBE": 2.32, "range": "4.93 eV, 204% of their mean size (0.30 eV without RPBE)", "signs": "differ, but only by RPBE's"}, "reaction_energy_eV": {"rev-vdW-DF2": -0.56, "r²SCAN+rVV10": -0.61, "optB88-vdW": -0.42, "RPBE": -0.76, "range": "0.34 eV, 58% of their mean size (0.19 eV without RPBE)", "signs": "agree"}, "rates": {"about": "By transition-state theory, at kT/h over the highest in free energy of the top and the two sides, with no tunnelling, diffusion or count of equivalent paths. Where two fragments meet, a constant is per site, and is to be multiplied by both coverages. The adsorbate's atoms vibrate harmonically on a rigid slab, with imaginary modes and those under 50 cm⁻¹ raised to that, which understates the entropy of what is loosely bound.", "°C": [200, 300, 400], "forward": {"rev-vdW-DF2_zero_point_change_to_the_top_eV": -0.05, "rev-vdW-DF2_prefactor_over_the_top_at_300_°C_per_s": "1.8e+12", "log10_rate_constant_per_s": {"rev-vdW-DF2": [5.1, 6.4, 7.3], "r²SCAN+rVV10": [7.4, 8.3, 8.9], "optB88-vdW": [4.3, 5.7, 6.7], "RPBE": [1.7, 3.6, 4.9], "range": [5.7, 4.7, 4.0], "range_without_RPBE": [3.1, 2.6, 2.2]}}, "backward": {"rev-vdW-DF2_zero_point_change_to_the_top_eV": -0.05, "rev-vdW-DF2_prefactor_over_the_top_at_300_°C_per_s": "1.2e+12", "log10_rate_constant_per_s": {"rev-vdW-DF2": [-1.0, 1.3, 2.9], "r²SCAN+rVV10": [0.7, 2.7, 4.1], "optB88-vdW": [-0.3, 1.8, 3.4], "RPBE": [-6.6, -3.3, -1.0], "range": [7.3, 6.0, 5.1], "range_without_RPBE": [1.7, 1.4, 1.2]}}, "from_the_gas": {"about": "Of an ideal gas that is trapped at every collision, and then either leaves or takes this step, on 15 sites a nm².", "collisions_per_site_and_s_at_10_Pa": [4400.0, 4000.0, 3700.0], "log10_chance_per_collision": {"rev-vdW-DF2": [0.0, 0.0, 0.0], "r²SCAN+rVV10": [0.0, 0.0, 0.0], "optB88-vdW": [0.0, 0.0, 0.0], "RPBE": [-33.4, -29.1, -26.1], "range": [33.4, 29.1, 26.1], "range_without_RPBE": [0.0, 0.0, 0.0]}}}, "in_rev-vdW-DF2": {"apart": {"Co(iPr-amd)2*": "Co to 3 Co; N to 1 Co (×3)", "Co(iPr-amd)*": "Co to 3 Co; N to 2 Co", "iPr-amd*": "N to 2 Co; H to 1 Co; N to 1 Co"}, "along_the_path": {"before": {"eV_against_the_top_on_the_structures_mesh": -0.45, "parting_Co1–N18_Å": 1.96, "bonded": "Co to 3 Co; N to 2 Co; C to 1 Co; N to 1 Co (×2)"}, "top": {"eV_against_the_top_on_the_structures_mesh": 0.0, "parting_Co1–N18_Å": 2.87, "bonded": "Co to 4 Co; N to 2 Co; N to 1 Co (×3); C to 1 Co"}, "after": {"eV_against_the_top_on_the_structures_mesh": -0.67, "parting_Co1–N18_Å": 4.16, "bonded": "Co to 3 Co; N to 1 Co (×2); N to 2 Co (×2); C to 1 Co"}}, "at_the_top": {"bonds_to_the_slab_Å": {"Co1–Co(s)": [2.21, 2.37, 2.61, 2.76], "N7–Co(s)": [2.08, 2.23], "N18–Co(s)": [2.02], "C33–Co(s)": [2.11], "N34–Co(s)": [2.01], "N45–Co(s)": [2.06]}, "own_bonds_Å": {"C2–C6": 1.51, "C6–N7": 1.37, "N7–C8": 1.5, "C8–C10": 1.53, "C8–C14": 1.52, "C6–N18": 1.33, "N18–C19": 1.49, "C19–C21": 1.53, "C19–C25": 1.53, "C29–C33": 1.51, "Co1–N34": 2.08, "C33–N34": 1.44, "N34–C35": 1.5, "C35–C37": 1.53, "C35–C41": 1.53, "Co1–N45": 2.06, "C33–N45": 1.38, "N45–C46": 1.48, "C46–C48": 1.52, "C46–C52": 1.54}, "bader_charge_e": -0.85, "bader_charges_e": {"Co1": 0.5, "C2": 0.02, "C6": 0.95, "N7": -1.07, "C8": 0.32, "C10": 0.0, "C14": 0.02, "N18": -1.11, "C19": 0.33, "C21": 0.0, "C25": 0.01, "C29": 0.01, "C33": 0.62, "N34": -1.02, "C35": 0.32, "C37": 0.02, "C41": -0.0, "N45": -1.06, "C46": 0.34, "C48": 0.0, "C52": 0.02}, "work_function_eV": {"clean": 5.22, "with_it": 3.3}, "d_band_centre_of_the_bonded_atoms_when_clean_eV": -1.39, "moment_of_the_cell_μB": {"clean": 165.6, "with_it": 166.69}, "largest_move_of_a_slab_atom_Å": 0.42, "wavenumbers_cm-1": "46i 54 57 68 74 80 84 99 110 112 119 121 135 139 144 156 159 162 167 170 174 187 198 207 210 213 219 229 236 239 249 264 276 290 298 306 320 336 340 366 381 390 396 407 417 418 442 462 472 528 538 551 568 630 676 741 752 777 779 845 854 875 880 890 890 894 902 917 924 924 931 945 977 986 993 995 1012 1084 1091 1092 1095 1103 1107 1108 1115 1132 1134 1139 1151 1177 1200 1274 1275 1293 1296 1301 1305 1317 1327 1330 1334 1336 1340 1343 1344 1352 1355 1358 1362 1396 1398 1403 1404 1408 1410 1412 1417 1417 1421 1427 1429 1430 1434 1438 1442 1444 1447 1450 1454 1460 1475 2627 2778 2817 2859 2864 2865 2898 2902 2911 2919 2921 2938 2953 2962 2963 2965 2966 2972 2983 2985 2989 2995 2996 3002 3010 3010 3012 3016 3017 3031 3036 3041 3046 3129", "structure_Å": "Co1 0.00 0.00 1.86; C2 2.32 3.28 3.94; H3 1.51 3.83 4.43; H4 3.09 4.01 3.67; H5 2.75 2.59 4.67; C6 1.86 2.61 2.67; N7 2.77 1.91 1.91; C8 3.98 1.35 2.60; H9 4.52 0.78 1.80; C10 5.04 2.34 3.11; H11 5.10 3.23 2.46; H12 4.87 2.66 4.15; H13 6.02 1.84 3.07; C14 3.64 0.26 3.61; H15 3.13 0.63 4.51; H16 3.01 -0.49 3.12; H17 4.57 -0.24 3.92; N18 0.64 2.78 2.18; C19 -0.48 3.33 2.99; H20 -1.36 3.13 2.33; C21 -0.48 4.84 3.21; H22 -1.49 5.16 3.51; H23 -0.22 5.38 2.28; H24 0.23 5.18 3.99; C25 -0.73 2.53 4.27; H26 -1.72 2.78 4.67; H27 0.01 2.73 5.07; H28 -0.71 1.45 4.06; C29 -1.76 -3.45 2.88; H30 -1.37 -4.35 2.38; H31 -2.86 -3.47 2.78; H32 -1.51 -3.52 3.95; C33 -1.18 -2.20 2.26; N34 0.23 -2.06 2.02; C35 1.20 -2.54 3.05; H36 2.17 -2.21 2.63; C37 0.98 -1.84 4.39; H38 0.91 -0.75 4.27; H39 0.06 -2.18 4.88; H40 1.82 -2.05 5.07; C41 1.32 -4.05 3.24; H42 0.49 -4.48 3.83; H43 2.26 -4.27 3.77; H44 1.37 -4.58 2.27; N45 -1.75 -0.95 2.42; C46 -2.96 -0.75 3.24; H47 -3.72 -1.51 2.94; C48 -3.55 0.63 3.01; H49 -3.97 0.72 1.98; H50 -4.39 0.80 3.70; H51 -2.81 1.42 3.14; C52 -2.64 -0.92 4.73; H53 -3.56 -0.75 5.32; H54 -2.28 -1.92 4.98; H55 -1.89 -0.19 5.05; Co(s) -1.87 -1.42 0.42; Co(s) 0.70 -1.49 0.16; Co(s) -0.65 0.74 -0.11; Co(s) 1.92 0.72 0.23; Co(s) 3.13 2.85 0.09; Co(s) 0.57 2.85 0.16"}}, "notes": ["In RPBE the reactant lies above the free molecule at this structure, so that method's rates here mean little."], "doubts": ["Some of these results are doubtful; see the notes after them."], "notes_on_the_results": {"doubts": ["Each method takes the free molecule at its own lowest spin, with 1 unpaired electron in rev-vdW-DF2, but 3 in r²SCAN+rVV10 and 3 in RPBE. On the surface they all began from rev-vdW-DF2's spin, so one that favours another may bind it too weakly, by up to several tenths of an eV."]}, "run_times": ["a search for a fragment's poses with the learned potential PET-MAD (155 atoms): 2,912 s on 16 vCPUs (AMD EPYC).", "a search for a step's saddles with the learned potential PET-MAD (155 atoms): 6,551 s on 16 vCPUs (Intel Xeon).", "rev-vdW-DF2 search for a saddle and its ends in our DFT code, with the learned potential PET-MAD choosing the steps (155 atoms): 12,464 s on 16 vCPUs (Intel Xeon).", "rev-vdW-DF2 relaxation of a slab in our DFT code (100 atoms): 225 s on 16 vCPUs (AMD EPYC).", "rev-vdW-DF2 single point on a slab in our DFT code, with a search for lower electronic states, 3 runs (100 to 155 atoms): 540 to 685 s each on 16 vCPUs (AMD EPYC, Intel Xeon).", "r²SCAN+rVV10 single point on a slab in our DFT code, with a search for lower electronic states, 2 runs (100 to 155 atoms): 835 to 836 s each on 16 vCPUs (AMD EPYC, Intel Xeon).", "optB88-vdW single point on a slab in our DFT code, with a search for lower electronic states, 2 runs (100 to 155 atoms): 289 to 596 s each on 16 vCPUs (AMD EPYC).", "RPBE single point on a slab in our DFT code, with a search for lower electronic states, 2 runs (100 to 155 atoms): 297 to 521 s each on 16 vCPUs (AMD EPYC, Intel Xeon).", "searches for saddles and their ends with a learned potential, and not DFT (155 atoms): 36 s on one shared H100.", "rev-vdW-DF2 force constants of an adsorbate by finite differences in our DFT code, 10 runs (155 atoms): 1,907 to 5,371 s each on 16 vCPUs (AMD EPYC, Intel Xeon)."]}